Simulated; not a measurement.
{"formula": "CaY2O2", "space_group": "I4/mmm", "property": "band gap", "method": {"name": "HSE06, without phonons or spin–orbit coupling", "program": "dft", "known_error": "In our tests HSE06 closed several narrow gaps, of up to 0.3 eV, and an optical one of 0.75 eV. A zero can also be false where the real crystal has a lower symmetry."}, "notes": ["The calculation keeps the crystal's symmetry, so it could miss a gap that needs orbitals or charges to order, or atoms to pair."], "values": {"band_gap_eV": 0.0}, "structure": {"cell": {"a": 3.898, "c": 17.145}, "sites": [["Ca", "2a", 0, 0, 0], ["Y", "4e", 0, 0, 0.3123], ["O", "4d", 0, 0.5, 0.25]], "relaxed_in": "r²SCAN+rVV10", "starting_structure": "a calculated one from the Alexandria database"}, "ground_state": {"method": "r²SCAN+rVV10", "program": "dft", "energy_above_hull_meV_per_atom": 85, "band_gap_eV": 0.0, "magnetic_order": "none"}, "run_times": {"this_property": ["HSE06 single point with band energies (5 atoms, 147 k-points, bands at 7 k-points): 70 s on 16 vCPUs (AMD EPYC)."]}}